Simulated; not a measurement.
{"formula": "Bi3SbS6", "space_group": "P2_1/m", "property": "one free layer's structure and bands, and the energy to peel it off the crystal", "method": {"name": "r²SCAN+rVV10, with HSE06 for the gap that is marked so", "program": "dft", "known_error": "In our tests its exfoliation energies lay within the wide scatter of measurements for three crystals and 35% under the one measurement for a fourth, the gaps of 11 monolayers were on average a fifth narrower than tunnelling spectra give on a substrate (which itself narrows them), and the ionisation energies of three dichalcogenides were within 0.15 eV of the usual values on a substrate, so that with the narrow gaps their affinities came out 0.4 to 0.6 eV too large, while wide-gap BN's ionisation energy was 1.5 eV too small. Those tests were all without HSE06."}, "notes": ["X lies along the layer's a, and Y along its b.", "Here k is in the reciprocal vectors of the layer's cell.", "The layer's other figures leave out spin–orbit coupling.", "The layer was relaxed with about 14 Å of vacuum between its images, keeping its symmetry, and wasn't tested for distortions or unstable vibrations. Its cell is converged to about 0.3% by its stress, with any steps made between relaxations in fixed cells.", "The space group and the ground state are the bulk crystal's, as are the sizes of the errors in the later notes, though their warnings about the method hold for the layer too.", "The remaining notes are on the crystal's structure and ground state.", "Without spin–orbit coupling, the gap in r²SCAN+rVV10 of a compound of Pb, Bi or Po can be far wider than the real one, as it is in PbTe and Bi₂Te₃.", "With spin–orbit coupling a gap in r²SCAN+rVV10 is usually too narrow, so it needn't be nearer the real one than the gap without."], "caution": "Some of these results are doubtful; see the notes after them.", "values": {"exfoliation_energy_meV_per_Å2": 50.2, "exfoliation_energy_meV_per_atom": 117, "exfoliation_energy_without_relaxing_the_layer_meV_per_Å2": 77.8, "layer_band_gap_eV": 1.36, "layer_gap_is_direct": null, "layer_least_direct_gap_eV": 1.41, "layer_least_direct_gap_at": "Y", "layer_band_gap_hse06_eV": 1.75, "layer_band_gap_with_spin_orbit_eV": 1.02, "layer_ionisation_energy_eV": 5.56, "layer_electron_affinity_eV": 4.2, "layer_magnetic_order": "none", "layer_thickness_between_outermost_nuclei_Å": 10.17, "layer_strain_when_freed_percent": {"least": -1.0, "greatest": 2.2}, "layer_spacing_in_the_crystal_Å": 11.16, "shortest_contact_between_layers_Å": 3.21}, "structure": {"free_layer": {"layer_group_in_its_standard_setting": "p2_1/m11", "cell": {"a": 3.924, "b": 11.993, "gamma": 90.0}, "columns": ["element", "x", "y", "height_Å"], "atoms": [["Bi", 0.25, 0.6024, -5.087], ["Bi", 0.75, 0.5021, -1.722], ["Bi", 0.25, 0.1109, -1.14], ["Bi", 0.75, 0.8891, 1.14], ["Bi", 0.25, 0.4979, 1.722], ["Bi", 0.75, 0.3976, 5.087], ["Sb", 0.75, 0.8841, -3.363], ["Sb", 0.25, 0.1159, 3.363], ["S", 0.25, 0.8808, -5.016], ["S", 0.75, 0.4594, -4.91], ["S", 0.75, 0.0897, -3.124], ["S", 0.25, 0.6508, -2.606], ["S", 0.25, 0.8963, -0.923], ["S", 0.25, 0.3725, -0.41], ["S", 0.75, 0.6275, 0.41], ["S", 0.75, 0.1037, 0.923], ["S", 0.75, 0.3493, 2.606], ["S", 0.25, 0.9103, 3.124], ["S", 0.25, 0.5406, 4.91], ["S", 0.75, 0.1192, 5.016]], "relaxed_in": "r²SCAN+rVV10"}, "bulk_crystal": {"cell": {"a": 11.704, "b": 3.963, "c": 11.736, "beta": 107.53}, "sites": [["Bi", "2e", 0.0379, 0.25, 0.335], ["Bi", "2e", 0.4245, 0.25, 0.8485], ["Bi", "2e", 0.6555, 0.25, 0.571], ["Sb", "2e", 0.8138, 0.25, 0.0152], ["S", "2e", 0.0436, 0.25, 0.8898], ["S", "2e", 0.2293, 0.25, 0.2636], ["S", "2e", 0.3933, 0.25, 0.0678], ["S", "2e", 0.4298, 0.25, 0.6042], ["S", "2e", 0.7494, 0.25, 0.2005], ["S", "2e", 0.8746, 0.25, 0.5114]], "relaxed_in": "r²SCAN+rVV10", "starting_structure": "a calculated one from the Alexandria database"}}, "ground_state": {"method": "r²SCAN+rVV10", "program": "dft", "energy_above_hull_meV_per_atom": 32, "magnetic_order": "none"}, "notes_on_the_results": {"notes": ["The layer changes its shape when it's freed, with atoms moving by up to 1.1 Å.", "The layer's gap comes out indirect, with its valence top at a point near k = (0.11, 0.5) and its conduction bottom at Y, but by under 0.1 eV, too little for the method to settle.", "In HSE06, by the DFT code, at the same positions and without spin–orbit coupling, the layer's gap is 1.75 eV, direct or nearly so. The crystal's gap in HSE06 is 1.53 eV.", "In the DFT code's r²SCAN+rVV10, the layer's gap is 1.02 eV with spin–orbit coupling and 1.36 eV without.", "The shortest contact between the crystal's layers is Bi–S, which may be partly a chemical bond, unlike those in the van der Waals crystals of our tests.", "The longer bonds between the layers would make the crystal count as three-dimensional if all were about 0.1 Å shorter, so calling it layered says little about how firmly the layers hold."]}, "run_times": {"this_property": ["r²SCAN+rVV10 single point, 5 runs (20 atoms, 36 k-points): 6 to 12 s each on 16 vCPUs, summing to 43 s.", "r²SCAN+rVV10 single point, 3 runs (20 atoms, cell with vacuum): from 18 s (8 k-points) to 31 s (12 k-points) on 4 vCPUs, summing to 71 s.", "r²SCAN+rVV10 relaxation in a fixed cell, 5 runs (20 atoms, 12 k-points, cell with vacuum): from 15 s (8 steps) to 34 s (14 steps) on 16 vCPUs (AMD EPYC), summing to 1.7 min.", "r²SCAN+rVV10 single point with band energies, 4 runs (20 atoms, cell with vacuum): from 18 s (10 k-points, bands at 31 k-points) to 74 s (10 k-points, bands at 51 k-points) on 16 vCPUs, summing to 2.4 min.", "HSE06 single point with band energies, 2 runs (20 atoms): 38 s (36 k-points, bands at 8 k-points) and 42 s (6 k-points, bands at 4 k-points, cell with vacuum) on 32 vCPUs (AMD EPYC).", "r²SCAN+rVV10+SOC single point with band energies, 2 runs (20 atoms, 8 k-points, cell with vacuum): 51 s (with a search for the band edges over many further k-points) and 66 s (bands at 14 k-points) on 16 vCPUs (AMD EPYC).", "Together these used 2.6 vCPU-hours."]}}